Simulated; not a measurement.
{"formula": "Se", "space_group": "C222_1", "property": "phonon spectrum", "method": {"name": "harmonic phonons by finite displacements in r²SCAN+rVV10", "program": "Our DFT code for the forces and phonopy 4.13 for the interpolation, with our own scripts for the force constants and sums", "known_error": "In our tests of r²SCAN, 11 of 136 crystals with a measured structure had an imaginary mode, and in 7 crystals whose lowest mode was at 20i to 73i cm⁻¹, VASP's lay within 9 cm⁻¹ of it."}, "notes": ["The force constants are from frozen waves at 8 distinct wavevectors, on a superlattice that is at least 10 Å across.", "The zone's boundary is listed only where a wave doubles the cell.", "An element's Born charges are left out, though with three or more atoms in the cell they can raise longitudinal modes near Γ.", "The dispersion's lines are in the reciprocal axes of the conventional cell, and run from Γ up to the wave that doubles the primitive cell. A point with * is interpolated, which is least sure for the lowest branches, and can make a real mode imaginary.", "A negative frequency is an imaginary one.", "Wavevectors q are in the reciprocal axes of the conventional cell. After ≡ comes the shortest equivalent one.", "The remaining notes are on the crystal's structure and ground state.", "The crystal's relaxation began in space group C2 with 4 atoms in the primitive cell, and ended within 0.03 Å of the higher symmetry of space group C222_1.", "The gap in r²SCAN+rVV10 is typically 20 to 30% too narrow, by our tests."], "caution": "Some of these results are doubtful; see the notes after them.", "values": {"has_imaginary_modes": true, "most_imaginary_frequency_cm-1": -30, "most_imaginary_at": "q = (1, 0, 0) ≡ (0, 1, 0)", "highest_frequency_cm-1": 297, "optical_frequencies_at_gamma_cm-1": [56, 84, 105, 127, 139, 185, 213, 277, 296], "frequencies_at_zone_boundary_cm-1": {"q = (1, 0, 0) ≡ (0, 1, 0)": [-30, 30, 41, 58, 86, 108, 112, 131, 184, 218, 288, 293], "q = (0, 0, 1/2)": [22, 22, 50, 50, 83, 83, 136, 136, 205, 205, 291, 291], "q = (1/2, 1/2, 0)": [25, 35, 51, 58, 80, 109, 111, 154, 184, 218, 287, 296], "q = (1, 0, 1/2) ≡ (0, 1, 1/2)": [26, 26, 43, 43, 79, 79, 146, 146, 203, 203, 286, 286], "q = (1/2, 1/2, 1/2)": [33, 33, 57, 57, 81, 81, 146, 146, 205, 205, 291, 291]}, "dispersion_cm-1": {"(ζ, 0, 0)": {"ζ = 0": [0, 0, 0, 56, 84, 105, 127, 139, 185, 213, 277, 296], "ζ = 1/4*": [-6, 15, 40, 60, 79, 107, 121, 147, 184, 215, 281, 296], "ζ = 1/2*": [21, 25, 59, 59, 76, 109, 112, 154, 183, 218, 287, 296], "ζ = 3/4*": [10, 37, 48, 54, 81, 109, 110, 143, 183, 218, 288, 294], "ζ = 1": [-30, 30, 41, 58, 86, 108, 112, 131, 184, 218, 288, 293]}, "(0, ζ, 0)": {"ζ = 0": [0, 0, 0, 56, 84, 105, 127, 139, 185, 213, 277, 296], "ζ = 1/4*": [4, 12, 20, 50, 84, 106, 125, 138, 184, 214, 279, 296], "ζ = 1/2*": [9, 24, 37, 38, 84, 107, 121, 135, 184, 216, 282, 295], "ζ = 3/4*": [-21, 29, 36, 52, 85, 108, 115, 132, 184, 218, 285, 294], "ζ = 1": [-30, 30, 41, 58, 86, 108, 112, 131, 184, 218, 288, 293]}, "(0, 0, ζ)": {"ζ = 0": [0, 0, 0, 56, 84, 105, 127, 139, 185, 213, 277, 296], "ζ = 1/12*": [-3, 10, 14, 54, 84, 104, 127, 138, 186, 213, 278, 296], "ζ = 1/8*": [-3, 15, 20, 53, 84, 103, 128, 138, 188, 213, 279, 296], "ζ = 1/4*": [5, 28, 33, 51, 81, 98, 130, 136, 193, 212, 282, 295], "ζ = 3/8*": [14, 30, 40, 55, 78, 91, 134, 137, 199, 209, 287, 294], "ζ = 1/2": [22, 22, 50, 50, 83, 83, 136, 136, 205, 205, 291, 291]}}, "density_of_states": {"bin_width_cm-1": 20, "percent_of_modes": [3, 15, 15, 7, 7, 4, 7, 8, 0, 7, 10, 0, 0, 0, 16], "percent_imaginary": 0.5}, "mean_frequency_cm-1": null, "zero_point_energy_meV_per_atom": null, "vibrational_entropy_J_per_K_mol_atoms": null, "isochoric_heat_capacity_J_per_K_mol_atoms": null}, "measured": ["Measured on Se (trigonal, P3121): highest zone-centre phonon 29.5 meV (A1 mode, Raman).", "Measured on Se (P3221): highest zone-centre phonon 237 cm⁻¹ (Raman-active A1 mode).", "Measured on Se (trigonal, P3121): highest zone-centre phonon 233 cm⁻¹ (vibrational spectroscopy)."], "structure": {"cell": {"a": 5.477, "b": 8.5, "c": 5.02}, "sites": [["Se", "8c", 0.1932, 0.1049, 0.1689]], "relaxed_in": "r²SCAN+rVV10", "starting_structure": "a calculated one from the Alexandria database"}, "ground_state": {"method": "r²SCAN+rVV10", "program": "our DFT code", "energy_above_hull_meV_per_atom": 39, "magnetic_order": "none"}, "notes_on_the_results": {"notes": ["There are imaginary modes at 2 of the 8 wavevectors that were calculated. The lowest calculated mode is 30i cm⁻¹ at the zone-boundary point q = (1, 0, 0) ≡ (0, 1, 0). So the crystal would distort at 0 K, unless zero-point motion prevents it. Heat can make such a structure stable, which harmonic phonons can't show.", "The sums over the modes don't count as values, since they need every mode to be real. With every imaginary mode, which is 0.5% of all, taken as a real one of the same size, the sums over the zone give a mean frequency of 132 cm⁻¹, a zero-point energy of 24.6 meV per atom, and at 298 K an entropy of 44.4 and a heat capacity of 23.8 J/(K·mol of atoms). The lowest gap in the spectrum runs from 61 to 71 cm⁻¹.", "The remaining notes are on the crystal's structure and ground state.", "Another structure of this formula, a measured one (COD 9008579) in space group P3_221, lies 39 meV per atom below the crystal."]}, "run_times": {"this_property": ["Our DFT code, r²SCAN+rVV10 single point, 7 runs (4 atoms, 256 k-points): 13 to 16 s each on 4 vCPUs (AMD EPYC), summing to 1.8 min.", "Our DFT code, r²SCAN+rVV10 single point, 33 runs: from 8 s (8 atoms, 128 k-points) to 23 s (16 atoms, 64 k-points) on 16 vCPUs, summing to 7.5 min.", "phonopy, phonon spectrum and thermal properties from given force constants (4 atoms): 1 s on 4 vCPUs (AMD EPYC).", "phonopy, phonon density of states from given force constants (4 atoms): 1 s on 4 vCPUs (AMD EPYC).", "phonopy, phonon dispersion from given force constants (4 atoms): 1 s on 4 vCPUs (AMD EPYC).", "Together these used 2.1 vCPU-hours."]}}